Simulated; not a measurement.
{"series": "A free film of zinc blende (F-43m) GaN with (110) faces, 10 layers of cations thick, in a 2×2 cell, at its crystal's own lattice, with n × (H2O taken up) on each face of the cell", "what_changes": "the number n", "about": "These values are gathered from the members' own records, and the series may have further members that aren't given here. A pair of members is compared in the methods that have both. The methods disagree on it if two put it in opposite orders, each by more than any stated margin, and it's otherwise too close to tell if one is within that margin. Signs are counted likewise. A percentage is null where the mean size is within the margin. Agreement between methods doesn't show that they're right.", "quantities": [{"quantity": "the mean surface energy of its two faces, against free H2O at 0 K, in J/m²", "methods_and_checks": ["Single points, in VASP unless another code is named, on r²SCAN+rVV10 structures that the learned potential PET-MAD searched, at 0 K with static nuclei. One-shot HSE06 is HSE06's energy and levels on r²SCAN+rVV10's orbitals, without self-consistency. r²SCAN+rVV10's adsorption energies of water, with no vibrations, against 10 heats measured on oxides' powders: 39% off on average (our mark is 25%), and 10 are too large in size; the changes between them are 59% off (mark 50%), and 26 of 33 go the right way. This missed our marks. r²SCAN+rVV10's adsorption energies of water and ammonia, with no vibrations, against 6 from thermal desorption off single faces of TiO2 and MgO: 24% off on average (our mark is 25%), and 5 are too large in size; the changes between them are 40% off (mark 50%), and 6 of 6 go the right way. This met our marks. r²SCAN+rVV10's surface energies with water, against 7 measured on powders: 62% off on average (our mark is 25%), and 0 are too large in size; the changes between them are 92% off (mark 50%), and 13 of 17 go the right way. This missed our marks. A search with twice the effort, from another seed, found a lower form, by over 0.02 J/m², in 3 of 34 films with an ending or moved ions that keep their phase. The largest gain was 0.09 J/m², or 8% of their mean surface energy. The records give the forms so found, but a film with no such start may have missed as much."], "members": [{"member": "n = 3", "r²SCAN+rVV10": 0.086, "r²SCAN": -0.039, "PBEsol": 0.001, "LDA": -0.113, "one-shot HSE06": 0.034}, {"member": "n = 6", "note": "Some of its molecules are on no cation, and its levels depend on how those are turned, so they aren't compared.", "r²SCAN+rVV10": -1.072, "r²SCAN": -1.095, "PBEsol": -1.005, "LDA": -1.391, "one-shot HSE06": -0.891}], "agreement": {"margin": 0.02, "all methods": {"on_each_member's_sign": {"agree": 1, "disagree": 1}, "on_each_pair's_order": {"agree": 1, "disagree": 0}}, "r²SCAN against r²SCAN+rVV10": {"on_each_member's_sign": {"agree": 1, "disagree": 1}, "on_each_pair's_order": {"agree": 1, "disagree": 0}, "mean_difference": -0.074, "mean_absolute_difference_as_percent_of_the_mean_size": 12.8, "mean_absolute_difference_in_changes_between_members_as_percent_of_their_mean_size": 8.8}, "PBEsol against r²SCAN+rVV10": {"on_each_member's_sign": {"agree": 1, "disagree": 0, "too_close_to_tell": 1}, "on_each_pair's_order": {"agree": 1, "disagree": 0}, "mean_difference": -0.009, "mean_absolute_difference_as_percent_of_the_mean_size": 13.1, "mean_absolute_difference_in_changes_between_members_as_percent_of_their_mean_size": 13.1}, "LDA against r²SCAN+rVV10": {"on_each_member's_sign": {"agree": 1, "disagree": 1}, "on_each_pair's_order": {"agree": 1, "disagree": 0}, "mean_difference": -0.259, "mean_absolute_difference_as_percent_of_the_mean_size": 44.7, "mean_absolute_difference_in_changes_between_members_as_percent_of_their_mean_size": 10.4}, "one-shot HSE06 against r²SCAN+rVV10": {"on_each_member's_sign": {"agree": 2, "disagree": 0}, "on_each_pair's_order": {"agree": 1, "disagree": 0}, "mean_difference": 0.0645, "mean_absolute_difference_as_percent_of_the_mean_size": 20.1, "mean_absolute_difference_in_changes_between_members_as_percent_of_their_mean_size": 20.1}}}, {"quantity": "the film's energy over the compound's usual crystal, against free H2O at 0 K, in meV per cation", "methods_and_checks": ["Single points, in VASP unless another code is named, on r²SCAN+rVV10 structures that the learned potential PET-MAD searched, at 0 K with static nuclei. One-shot HSE06 is HSE06's energy and levels on r²SCAN+rVV10's orbitals, without self-consistency. r²SCAN+rVV10's adsorption energies of water, with no vibrations, against 10 heats measured on oxides' powders: 39% off on average (our mark is 25%), and 10 are too large in size; the changes between them are 59% off (mark 50%), and 26 of 33 go the right way. This missed our marks. r²SCAN+rVV10's adsorption energies of water and ammonia, with no vibrations, against 6 from thermal desorption off single faces of TiO2 and MgO: 24% off on average (our mark is 25%), and 5 are too large in size; the changes between them are 40% off (mark 50%), and 6 of 6 go the right way. This met our marks. r²SCAN+rVV10's surface energies with water, against 7 measured on powders: 62% off on average (our mark is 25%), and 0 are too large in size; the changes between them are 92% off (mark 50%), and 13 of 17 go the right way. This missed our marks. A search with twice the effort, from another seed, found a lower form, by over 0.02 J/m², in 3 of 34 films with an ending or moved ions that keep their phase. The largest gain was 0.09 J/m², or 8% of their mean surface energy. The records give the forms so found, but a film with no such start may have missed as much."], "members": [{"member": "n = 3", "r²SCAN+rVV10": 29.0, "r²SCAN": 6.9, "PBEsol": 12.0, "LDA": -8.7, "one-shot HSE06": 24.0}, {"member": "n = 6", "note": "Some of its molecules are on no cation, and its levels depend on how those are turned, so they aren't compared.", "r²SCAN+rVV10": -178.1, "r²SCAN": -182.0, "PBEsol": -167.9, "LDA": -237.4, "one-shot HSE06": -141.4}], "agreement": {"margin": 3.0, "all methods": {"on_each_member's_sign": {"agree": 1, "disagree": 1}, "on_each_pair's_order": {"agree": 1, "disagree": 0}}, "r²SCAN against r²SCAN+rVV10": {"on_each_member's_sign": {"agree": 2, "disagree": 0}, "on_each_pair's_order": {"agree": 1, "disagree": 0}, "mean_difference": -13.0, "mean_absolute_difference_as_percent_of_the_mean_size": 12.6, "mean_absolute_difference_in_changes_between_members_as_percent_of_their_mean_size": 8.8}, "PBEsol against r²SCAN+rVV10": {"on_each_member's_sign": {"agree": 2, "disagree": 0}, "on_each_pair's_order": {"agree": 1, "disagree": 0}, "mean_difference": -3.4, "mean_absolute_difference_as_percent_of_the_mean_size": 13.1, "mean_absolute_difference_in_changes_between_members_as_percent_of_their_mean_size": 13.1}, "LDA against r²SCAN+rVV10": {"on_each_member's_sign": {"agree": 1, "disagree": 1}, "on_each_pair's_order": {"agree": 1, "disagree": 0}, "mean_difference": -48.5, "mean_absolute_difference_as_percent_of_the_mean_size": 46.8, "mean_absolute_difference_in_changes_between_members_as_percent_of_their_mean_size": 10.4}, "one-shot HSE06 against r²SCAN+rVV10": {"on_each_member's_sign": {"agree": 2, "disagree": 0}, "on_each_pair's_order": {"agree": 1, "disagree": 0}, "mean_difference": 15.8, "mean_absolute_difference_as_percent_of_the_mean_size": 20.1, "mean_absolute_difference_in_changes_between_members_as_percent_of_their_mean_size": 20.1}}}, {"quantity": "the energy of the change from the bare film, against free H2O at 0 K, in eV for each (H2O taken up)", "methods_and_checks": ["Single points, in VASP unless another code is named, on r²SCAN+rVV10 structures that the learned potential PET-MAD searched, at 0 K with static nuclei. One-shot HSE06 is HSE06's energy and levels on r²SCAN+rVV10's orbitals, without self-consistency. r²SCAN+rVV10's adsorption energies of water, with no vibrations, against 10 heats measured on oxides' powders: 39% off on average (our mark is 25%), and 10 are too large in size; the changes between them are 59% off (mark 50%), and 26 of 33 go the right way. This missed our marks. r²SCAN+rVV10's adsorption energies of water and ammonia, with no vibrations, against 6 from thermal desorption off single faces of TiO2 and MgO: 24% off on average (our mark is 25%), and 5 are too large in size; the changes between them are 40% off (mark 50%), and 6 of 6 go the right way. This met our marks. r²SCAN+rVV10's surface energies with water, against 7 measured on powders: 62% off on average (our mark is 25%), and 0 are too large in size; the changes between them are 92% off (mark 50%), and 13 of 17 go the right way. This missed our marks. A search with twice the effort, from another seed, found a lower form, by over 0.02 J/m², in 3 of 34 films with an ending or moved ions that keep their phase. The largest gain was 0.09 J/m², or 8% of their mean surface energy. The records give the forms so found, but a film with no such start may have missed as much."], "members": [{"member": "n = 3", "r²SCAN+rVV10": -2.59, "r²SCAN": -2.465, "PBEsol": -2.309, "LDA": -2.665, "one-shot HSE06": -2.268}, {"member": "n = 6", "note": "Some of its molecules are on no cation, and its levels depend on how those are turned, so they aren't compared.", "r²SCAN+rVV10": -1.985, "r²SCAN": -1.862, "PBEsol": -1.754, "LDA": -2.094, "one-shot HSE06": -1.685}], "agreement": {"margin": 0.03, "all methods": {"on_each_member's_sign": {"agree": 2, "disagree": 0}, "on_each_pair's_order": {"agree": 1, "disagree": 0}}, "r²SCAN against r²SCAN+rVV10": {"on_each_member's_sign": {"agree": 2, "disagree": 0}, "on_each_pair's_order": {"agree": 1, "disagree": 0}, "mean_difference": 0.124, "mean_absolute_difference_as_percent_of_the_mean_size": 5.4, "mean_absolute_difference_in_changes_between_members_as_percent_of_their_mean_size": 0.3}, "PBEsol against r²SCAN+rVV10": {"on_each_member's_sign": {"agree": 2, "disagree": 0}, "on_each_pair's_order": {"agree": 1, "disagree": 0}, "mean_difference": 0.256, "mean_absolute_difference_as_percent_of_the_mean_size": 11.2, "mean_absolute_difference_in_changes_between_members_as_percent_of_their_mean_size": 8.3}, "LDA against r²SCAN+rVV10": {"on_each_member's_sign": {"agree": 2, "disagree": 0}, "on_each_pair's_order": {"agree": 1, "disagree": 0}, "mean_difference": -0.092, "mean_absolute_difference_as_percent_of_the_mean_size": 4.0, "mean_absolute_difference_in_changes_between_members_as_percent_of_their_mean_size": 5.6}, "one-shot HSE06 against r²SCAN+rVV10": {"on_each_member's_sign": {"agree": 2, "disagree": 0}, "on_each_pair's_order": {"agree": 1, "disagree": 0}, "mean_difference": 0.311, "mean_absolute_difference_as_percent_of_the_mean_size": 13.6, "mean_absolute_difference_in_changes_between_members_as_percent_of_their_mean_size": 3.6}}}, {"quantity": "the mean surface stress, in N/m", "methods_and_checks": ["Single points, in VASP unless another code is named, on r²SCAN+rVV10 structures that the learned potential PET-MAD searched, at 0 K with static nuclei. One-shot HSE06 is HSE06's energy and levels on r²SCAN+rVV10's orbitals, without self-consistency. It hasn't been checked against measurements. A search with twice the effort, from another seed, found a lower form, by over 0.02 J/m², in 3 of 34 films with an ending or moved ions that keep their phase. The largest gain was 0.09 J/m², or 8% of their mean surface energy. The records give the forms so found, but a film with no such start may have missed as much."], "members": [{"member": "n = 3", "r²SCAN+rVV10": 1.2}, {"member": "n = 6", "note": "Some of its molecules are on no cation, and its levels depend on how those are turned, so they aren't compared.", "r²SCAN+rVV10": -0.09}]}]}